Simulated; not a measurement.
{"formula": "Ba2HfZrS6", "space_group": "Fm-3m", "property": "Seebeck coefficient against doping and temperature", "of": {"carriers": "holes"}, "method": {"name": "Boltzmann equation at a constant relaxation time, on HSE06's bands with spin–orbit coupling, as our own script fitted them to its levels and r²SCAN's", "program": "The DFT code and BoltzTraP2 26.3.1", "known_error": "In our tests on 16 doped crystals with gaps under 1 eV in r²SCAN, it missed 66 measured coefficients by 20 μV/K in the median, and nine in ten by under 70."}, "notes": ["BoltzTraP2 interpolated the bands from 91 k-points that symmetry leaves distinct, and misses further points near the edges by about 1 meV.", "Each mass is that of one parabolic band with as many holes and the same conductivity or Seebeck coefficient.", "While one sign of carrier conducts, the coefficient depends on how the relaxation time changes with energy, and not on its length. The second set of values has scattering in proportion to the density of states, which in doped crystals missed measurements by more, nearly always falling short, and sometimes had the wrong sign.", "Doping only moves the Fermi level in the static crystal's bands, which is crude at 10²¹ per cm³. Phonon drag and polarons are left out, and whether the crystal can be so doped or so heated isn't calculated."], "caution": "Some of these results are doubtful; see the notes after them.", "values": {"net_doping_per_cm3": [1e+18, 1e+19, 1e+20, 1e+21], "seebeck_coefficient_microvolt_per_K": {"300 K": [611, 415, 230, 82], "600 K": [712, 514, 318, 135], "900 K": [732, 559, 362, 170]}, "seebeck_coefficient_with_scattering_by_density_of_states_microvolt_per_K": {"300 K": [515, 320, 153, 68], "600 K": [650, 453, 264, 117], "900 K": [616, 519, 326, 152]}, "conductivity_over_relaxation_time_1e18_per_ohm_m_s": {"300 K": [0.032, 0.32, 3.2, 31], "600 K": [0.031, 0.31, 3.1, 30], "900 K": [0.031, 0.3, 3.0, 30]}, "undoped_seebeck_coefficient_microvolt_per_K": {"600 K": -554, "900 K": -376}, "undoped_seebeck_coefficient_with_scattering_by_density_of_states_microvolt_per_K": {"600 K": -975, "900 K": -656}, "undoped_conductivity_over_relaxation_time_1e18_per_ohm_m_s": {"600 K": 6.9e-05, "900 K": 0.0081}, "undoped_carriers_of_each_sign_per_cm3": {"600 K": 600000000000000.0, "900 K": 7.1e+16}, "fermi_level_below_the_valence_band_top_eV": {"300 K": [-0.11, -0.05, 0.02, 0.14], "600 K": [-0.28, -0.16, -0.04, 0.13], "900 K": [-0.48, -0.3, -0.12, 0.1]}, "conductivity_mass_in_electron_masses": {"300 K": [0.88, 0.88, 0.89, 0.91], "600 K": [0.91, 0.91, 0.91, 0.93], "900 K": [0.93, 0.93, 0.93, 0.95]}, "seebeck_mass_in_electron_masses": {"300 K": [2.5, 2.5, 2.7, 2.8], "600 K": [2.7, 2.7, 2.7, 2.6], "900 K": [2.6, 2.6, 2.6, 2.5]}, "highest_power_factor_over_relaxation_time_1e10_W_per_m_K2_s": {"300 K": 24, "600 K": 56, "900 K": 86}, "doping_at_that_power_factor_per_cm3": {"300 K": 5e+20, "600 K": 8e+20, "900 K": 1e+21}, "seebeck_coefficient_at_that_power_factor_microvolt_per_K": {"300 K": 124, "600 K": 155, "900 K": 170}, "gap_of_these_bands_eV": 1.25}, "structure": {"cell": {"a": 9.99}, "sites": [["Ba", "8c", 0.25, 0.25, 0.25], ["Hf", "4a", 0, 0, 0], ["Zr", "4b", 0.5, 0.5, 0.5], ["S", "24e", 0.249, 0, 0]], "relaxed_in": "r²SCAN+rVV10", "starting_structure": "a calculated one from the Alexandria database"}, "ground_state": {"method": "r²SCAN+rVV10", "program": "dft", "energy_above_hull_meV_per_atom": 32, "magnetic_order": "none"}, "notes_on_the_results": {"notes": ["The bands are r²SCAN's, corrected by a fit to HSE06's own levels at 43 k-points. Near the edges the fit misses a point that is left out of it by about 1 meV, on average.", "The bands have a gap of 1.25 eV, against a gap of 0.82 eV in r²SCAN with spin–orbit coupling.", "Within 0.3 eV of their top, the valence bands have maxima at Γ (one valley, shared by 2 bands) and at Γ (one valley, 0.05 eV lower).", "The undoped crystal's own electrons and holes change the coefficient by 10 μV/K or more up to 10¹⁸ per cm³ at 900 K, and the second set's often at heavier doping and lower temperature too. Those values hang on the gap, and on giving electrons and holes the same relaxation time.", "The undoped values hang on the gap, and the coefficient above all on the assumption that electrons and holes have the same relaxation time. At 600 and 900 K they hold only for a perfect crystal, since a real one's defects can outnumber so few carriers. At 600 K the coefficient can be tens of μV/K off, since the sums count no state over 18 kT from the Fermi level. At 300 K the gap is too wide for the sums to give them.", "The highest power factor is sought among the dopings of 10¹⁷ to 10²¹ per cm³ that give the coefficient the carriers' own sign, and leave the Fermi level within 0.5 eV of the gap. At 900 K it is still rising at one of those limits.", "The remaining notes are on the crystal's structure and ground state.", "At its size, the gap in r²SCAN+rVV10 is typically 20 to 40% too narrow, by our tests, and can be under half the real one."]}, "run_times": {"this_property": ["r²SCAN single point, 2 runs (10 atoms): 8 s (4×4×4 k-mesh) and 8 s (6×6×6 k-mesh) on 4 vCPUs (AMD EPYC).", "r²SCAN single point with band energies, 2 runs (10 atoms, 5×5×5 k-mesh): 10 s (bands at 2 k-points) and 12 s (bands at 29 k-points) on 4 vCPUs (AMD EPYC).", "r²SCAN+SOC single point with band energies, 3 runs (10 atoms, 4×4×4 k-mesh): from 10 s (bands at 16 k-points) to 20 s (bands at 50 k-points) on 16 vCPUs (Intel Xeon), summing to 44 s.", "r²SCAN+SOC single point with band energies (10 atoms, 4×4×4 k-mesh, bands at 3 k-points): 23 s on 4 vCPUs (Intel Xeon).", "Gaussian-process model of a hybrid's correction to the bands, 3 runs: 1 to 2 s each on 4 vCPUs (AMD EPYC), summing to 5 s.", "HSE06+SOC single point with band energies, 2 runs (10 atoms, 16 k-points, light settings): 57 s (bands at 18 k-points) and 62 s (bands at 22 k-points) on 16 vCPUs (AMD EPYC).", "BoltzTraP2, band interpolation and Boltzmann transport (10 atoms, 9 bands, 91 irreducible k-points): 6 s on 4 vCPUs (AMD EPYC).", "BoltzTraP2, band interpolation and search for valleys (10 atoms, 9 bands, 91 irreducible k-points): 3 s on 4 vCPUs (AMD EPYC).", "Together these used 48 vCPU-minutes."]}}